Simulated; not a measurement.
{"formula": "Ag2CdGaF8", "space_group": "P2/m", "property": "Bader charges", "method": {"name": "r²SCAN, with Bader's analysis of the density", "program": "our DFT code", "known_error": "In our tests on over 100 crystals, our DFT code's and VASP's mean charges of an element differed by 0.01 e in the median, and by about 0.3 e at most, in perchlorates, where our DFT code's match a calculation with all the electrons."}, "notes": ["Sites are numbered by element in the order of the structure's list, and are given only where an element's atoms differ by 0.05 e or more.", "A Bader charge is not an oxidation state: in a salt it's usually smaller, and in an alloy it also counts how the atoms share the space.", "Our own script averages the atoms' charges, and gives any maximum of the density on a bond between two like atoms of a non-metal or metalloid to those atoms.", "The remaining notes are on the crystal's structure and ground state.", "r²SCAN can choose the wrong magnetic order, or give one to a crystal that really has none."], "caution": "The crystal's structure or ground state is in some doubt; see the notes after the results.", "values": {"mean_charges_e": {"Ag": 1.08, "Cd": 1.52, "Ga": 2.2, "F": -0.73}, "charges_of_unlike_sites_e": {"F1": -0.69, "F2": -0.72, "F3": -0.76}, "mean_basin_volumes_Å3": {"Ag": 17.1, "Cd": 15.5, "Ga": 6.6, "F": 14.4}}, "structure": {"cell": {"a": 5.026, "b": 6.653, "c": 5.163, "beta": 94.14}, "sites": [["Ag", "2i", 0, 0.2639, 0], ["Cd", "1g", 0.5, 0, 0.5], ["Ga", "1h", 0.5, 0.5, 0.5], ["F", "2m", 0.1506, 0, 0.2238], ["F", "2n", 0.185, 0.5, 0.2705], ["F", "4o", 0.3619, 0.2877, 0.6969]], "relaxed_in": "r²SCAN", "starting_structure": "a calculated one from the Alexandria database"}, "ground_state": {"method": "r²SCAN", "program": "our DFT code", "energy_above_hull_meV_per_atom": 41, "magnetic_order": "ferromagnetic", "kind_of_order_is_decided_in_this_method": false}, "notes_on_the_results": {"notes": ["The remaining notes are on the crystal's structure and ground state.", "The magnetic order is undecided, since the lowest states are too close to rank with confidence.", "The gap depends on the order: in r²SCAN and on the same k-points, another state, with opposed spins and no net moment, has a gap that is 0.08 eV wider.", "Without a U, the gap in r²SCAN of a compound with moments on an open d shell can be several times too narrow."]}, "run_times": {"this_property": ["Our DFT code, r²SCAN single point with Bader charges (12 atoms, 240 k-points, spin-polarised): 12 s on 16 vCPUs (AMD EPYC)."]}}